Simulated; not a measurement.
{"formula": "TiNi5Pt6", "space_group": "Cmmm", "property": "Bader charges", "method": {"name": "r²SCAN, with Bader's analysis of the density", "program": "our DFT code", "known_error": "In our tests on over 100 crystals, our DFT code's and VASP's mean charges of an element differed by 0.01 e in the median, and by about 0.3 e at most, in perchlorates, where our DFT code's match a calculation with all the electrons."}, "notes": ["Sites are numbered by element in the order of the structure's list, and are given only where an element's atoms differ by 0.05 e or more.", "A Bader charge is not an oxidation state: in a salt it's usually smaller, and in an alloy it also counts how the atoms share the space.", "Our own script averages the atoms' charges, and gives any maximum of the density on a bond between two like atoms of a non-metal or metalloid to those atoms.", "Electrons between the atoms, as in an electride, count as an atom's unless the density has a maximum there.", "The values leave out spin–orbit coupling.", "The remaining notes are on the crystal's structure and ground state.", "r²SCAN can give a metal moments that are too large, or that the real one lacks, and can choose the wrong order."], "structure": {"cell": {"a": 3.84, "b": 11.496, "c": 7.285}, "sites": [["Ti", "2a", 0, 0, 0], ["Ni", "2d", 0, 0, 0.5], ["Ni", "4i", 0, 0.3321, 0], ["Ni", "4j", 0, 0.3397, 0.5], ["Pt", "4l", 0, 0.5, 0.2469], ["Pt", "8n", 0, 0.1679, 0.2526]], "relaxed_in": "r²SCAN", "starting_structure": "a calculated one from the Alexandria database"}, "values": {"mean_charges_e": {"Ti": 1.66, "Ni": 0.34, "Pt": -0.56}, "charges_of_unlike_sites_e": {"Ni1": 0.4, "Ni2": 0.28, "Ni3": 0.38, "Pt1": -0.62, "Pt2": -0.53}, "mean_basin_volumes_Å3": {"Ti": 8.4, "Ni": 10.3, "Pt": 16.8}}, "ground_state": {"method": "r²SCAN", "program": "our DFT code", "energy_above_hull_meV_per_atom": 9, "magnetic_order": "ferromagnetic"}, "run_times": {"this_property": ["Our DFT code, r²SCAN single point with Bader charges (12 atoms, 600 k-points, spin-polarised): 2.2 min on 16 vCPUs (AMD EPYC)."]}}